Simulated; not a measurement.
{"formula": "CoPtTeO6", "space_group": "P4_2nm", "property": "orbital make-up of the electronic states", "method": {"name": "r²SCAN+U (U = 2.3 eV on Co), with Löwdin's projections of the states", "program": "our DFT code", "known_error": "In our tests on eleven compounds of Cr to Ni, VASP's U, which acts on other orbitals than our DFT code's, gave the d states 1 to 9 points more of the valence edge, in one made the lowest empty state another band's, and moved the d states' centre up by up to 0.4 eV and the anion's p down by up to 0.6 in the five where those were compared, while another choice of orbitals often changes a share by 10 to 60% of itself."}, "notes": ["Our DFT code projects the states on free atoms' orbitals, made orthogonal by Löwdin's method, and our own script averages over energy, so counts and shares are approximate.", "A shell's centre is the mean energy of the middle 80% of its filled states, over all its element's atoms, and its marks are the means around their 10% and 90% points. Its count includes its share of the bonds, so a formally empty shell has one too.", "What a shell has below the lowest energy that is counted, as in the 2s bands of N, O and F, is left out, so its count can be short.", "Energies are from the valence-band top, and states are counted down to −12 eV, or −17 for Te 5s. A shell may have gaps between its marks, so its centre is a mean and needn't be a level. Weight in a distant band can pull a mark far out, and the centre too.", "The U lowers the filled states of the shell that it acts on and raises the empty ones, so these figures depend on its size.", "The shares of the highest filled and the lowest empty state are means over any states that are degenerate with them. Those within 0.3 eV can differ, since a flatter band nearby can outweigh that state.", "The rest of the states lies in shells that aren't named, such as most elements' outer s, or in no orbital, as between the atoms. Most metals' empty p shells aren't projected on, so their neighbours' counts and shares take in part of that weight.", "These states are calculated without spin–orbit coupling, which would split Pt 5d and Te 5p.", "The remaining notes are on the crystal's structure and ground state.", "In our tests on oxides, the gap in r²SCAN with a U missed measured ones by 0.5 eV on average, and was about as often too wide as too narrow.", "r²SCAN+U can choose the wrong magnetic order, or give one to a crystal that really has none."], "caution": "The crystal's structure or ground state is in some doubt; see the notes after the results.", "values": {"filled_shells": {"Co 3d": {"electrons_per_atom": 7.1, "centre_eV": -2.5, "lower_mark_eV": -5.6, "upper_mark_eV": -0.4}, "Pt 5d": {"electrons_per_atom": 7.6, "centre_eV": -3.89, "lower_mark_eV": -7.4, "upper_mark_eV": -0.7}, "Te 5s": {"electrons_per_atom": 0.8, "centre_eV": -10.79, "lower_mark_eV": -11.4, "upper_mark_eV": -4.9}, "Te 5p": {"electrons_per_atom": 1.3, "centre_eV": -6.7, "lower_mark_eV": -8.2, "upper_mark_eV": -2.8}, "O 2p": {"electrons_per_atom": 5.0, "centre_eV": -4.01, "lower_mark_eV": -7.5, "upper_mark_eV": -1.1}}, "shares_within_0.3_eV_of_the_valence_band_top_percent": {"O 2p": 44, "Co 3d": 36, "Pt 5d": 18, "the rest": 2}, "shares_within_0.3_eV_of_the_conduction_band_bottom_percent": {"O 2p": 37, "Pt 5d": 31, "Te 5s": 15, "Co 3d": 4, "Te 5p": 1, "the rest": 12}, "shares_of_the_highest_filled_state_percent": {"O 2p": 43, "Co 3d": 38, "Pt 5d": 17, "the rest": 1}, "shares_of_the_lowest_empty_state_percent": {"O 2p": 36, "Pt 5d": 30, "Te 5s": 16, "Co 3d": 4, "Te 5p": 1, "the rest": 13}}, "structure": {"cell": {"a": 4.597, "c": 9.331}, "sites": [["Co", "2a", 0, 0, 0], ["Pt", "2a", 0, 0, 0.3338], ["Te", "2a", 0, 0, 0.669], ["O", "4c", 0.1897, 0.1897, 0.5045], ["O", "4c", 0.1923, 0.1923, 0.8286], ["O", "4c", 0.1995, 0.1995, 0.1682]], "relaxed_in": "r²SCAN+U (U = 2.3 eV on Co)", "starting_structure": "a calculated one from the Alexandria database"}, "ground_state": {"method": "r²SCAN+U", "program": "our DFT code", "energy_above_hull_meV_per_atom": 0, "magnetic_order": "antiferromagnetic"}, "notes_on_the_results": {"notes": ["The remaining notes are on the crystal's structure and ground state.", "The electrons with a U may settle in several states, and this is the lowest that a search found in this cell."]}, "run_times": {"this_property": ["Our DFT code, r²SCAN+U single point with density of states (36 atoms, 112 k-points, 432-point k-mesh for the density of states, spin-polarised): 8.5 min on 16 vCPUs (AMD EPYC)."]}}